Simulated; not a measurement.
{"formula": "RhRuTe6", "space_group": "P-1", "property": "plasma frequency and Fermi velocity", "method": {"name": "r²SCAN+rVV10", "program": "The DFT code and BoltzTraP2 26.3.1", "known_error": "In our tests on 28 metals, its plasma frequencies missed the measured ones by 13% in the median and were mostly too high, most of all in the magnets Fe and FeSn, at 1.7 and 2.6 times the measured."}, "notes": ["BoltzTraP2 interpolated the bands from 1376 irreducible k-points. The sums over the Fermi surface are at 300 K, without spin–orbit coupling. The plasma frequency is Drude's, unscreened. All electrons are taken to have one mean free path λ, which isn't calculated. Correlations that make electrons heavier are left out."], "values": {"plasma_frequency_eV": 2.61, "rms_fermi_velocity_1e5_m_per_s": 3.75, "resistivity_times_mean_free_path_1e-16_ohm_m2": 28.6, "lowest_plasma_frequency_eV": 2.21, "highest_plasma_frequency_eV": 2.94, "resistivity_times_mean_free_path_along_best_axis_1e-16_ohm_m2": 23.4, "resistivity_times_mean_free_path_along_worst_axis_1e-16_ohm_m2": 39.7}, "structure": {"cell": {"a": 6.462, "b": 6.536, "c": 6.567, "alpha": 118.4, "beta": 119.27, "gamma": 91.1}, "sites": [["Rh", "1a", 0, 0, 0], ["Ru", "1e", 0.5, 0.5, 0], ["Te", "2i", 0.0613, 0.564, 0.8467], ["Te", "2i", 0.2304, 0.0762, 0.5049], ["Te", "2i", 0.4515, 0.2234, 0.1733]], "relaxed_in": "r²SCAN+rVV10", "starting_structure": "a calculated one from the Alexandria database"}, "ground_state": {"method": "r²SCAN+rVV10", "program": "dft", "energy_above_hull_meV_per_atom": 93, "magnetic_order": "none"}, "notes_on_the_results": {"notes": ["The plasma frequency is 2.94 eV at 11° from the normal to the ab plane, 2.64 at 17° from [1−10] and 2.21 at 17° from [01−1], with a root mean square of 2.61. On their own k-mesh, these sums have 0.47 states per eV and atom at the Fermi level.", "The resistivity times λ is 23.4 × 10⁻¹⁶ Ω m² at 12° from the normal to the ab plane, 27.0 at 16° from [1−10] and 39.7 at 17° from [01−1], with a harmonic mean of 28.6."]}, "run_times": {"this_property": ["r²SCAN+rVV10 single point with band energies, 5 runs (8 atoms, 6×6×6 k-mesh): from 10 s (bands at 172 k-points) to 32 s (bands at 1,376 k-points) on 16 vCPUs, summing to 98 s.", "BoltzTraP2, band interpolation and Boltzmann transport, 3 runs (8 atoms, 3 bands): from 2 s (172 irreducible k-points) to 9 s (1,376 irreducible k-points) on 4 vCPUs (AMD EPYC), summing to 14 s.", "Together these used 27 vCPU-minutes."]}}